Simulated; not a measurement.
{"formula": "ZnO", "space_group": "P6_3mc", "property": "the optical frequencies, with the atoms that move in each", "method": {"name": "lattice dynamics at Γ, starting from the crystal as relaxed in BLYP", "program": "our DFT code", "run_in": "BLYP", "as_run": ["Our DFT code calculated the vibrations at Γ by perturbation theory in BLYP, for the relaxed crystal."], "in_general": "The harmonic frequencies at the zone centre of the primitive cell are calculated in the ground state's own method and magnetic order, for a metal or an insulator. They leave out the longitudinal shift, anharmonicity and the rest of the zone, so they can't show that a crystal is stable. Against 15 or more crystals' measurements, r²SCAN's and HSE06's highest frequency was typically 2 or 3% off, more if soft. Our DFT code gives the force constants, or VASP the forces on displaced atoms, from which our own scripts take them. The scripts impose the crystal's symmetry and the acoustic sum rule, and find the modes."}, "notes": ["Our DFT code calculated the vibrations at Γ by perturbation theory in BLYP, for the relaxed crystal."], "values": {"lowest_optical_vibration_at_Γ_in_cm⁻¹": 96, "highest_vibration_at_Γ_without_the_longitudinal_shift_in_cm⁻¹": 498}, "structure": {"cell": {"a": 3.312, "c": 5.358}, "sites": [["Zn", "2b", "1/3", "2/3", 0], ["O", "2b", "1/3", "2/3", 0.3785]], "relaxed_in": "BLYP", "starting_structure": "a measured one from the Crystallography Open Database"}, "notes_on_the_results": {"notes": ["Optical vibrations at Γ in cm⁻¹, each with the element that has the largest share of its kinetic energy: 96 (×2, 87% Zn), 245 (99% Zn), 329 (80% O), 349 (×2, 80% O), 378 (×2, 87% O), 498 (99% O). In a polar crystal these are the transverse frequencies.", "Each element's frequency in cm⁻¹, if one of its atoms moved in every primitive cell, all in step, with the other atoms held, as a root mean square over sites and directions: Zn 174 and O 361. That leaves out the forces between an atom and its own copies, the nearest 3.3 Å away, so an atom that moved alone could be far faster. The root mean square of all the frequencies at Γ, with the three acoustic ones as zero, is 283 cm⁻¹."]}, "run_times": {"this_calculation": ["Our DFT code, BLYP DFPT Γ-point phonons with their ground state (4 atoms, 600 k-points): 39 s on 4 vCPUs (Intel Xeon)."]}}